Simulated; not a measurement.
{"formula": "Ba4O3", "space_group": "R-3m", "property": "relaxed structure and formation energy", "method": {"name": "r²SCAN+rVV10", "program": "dft", "known_error": "On layered crystals in our tests, it missed measured formation enthalpies by 0.08 eV per atom and volumes by 1.9% on average. Its competing phases and elements may have used one too. Put on one zero, their energies agreed within 0.13 meV per atom in nine of ten, but about one magnetic run in fifty ended in another state."}, "notes": ["A learned potential took the relaxation's first steps, and DFT finished it. No distortion of lower symmetry was looked for, except any that an order of spins or orbitals brings, so the crystal may be unstable against one.", "The hull is built from a list of measured and predicted phases of these elements, in the same method. Most of those were relaxed by a learned potential and then loosely by DFT, which in a few left the potential's cell as it was.", "The states at the Fermi level are averaged over about 0.1 eV.", "A label such as Ba1 counts that element's sites, in the structure's order.", "The formation energy is relative to bcc Ba and O₂ molecules.", "Our list of phases has no other structure of this formula, so none was compared."], "caution": "Some of these results are doubtful; see the notes after them.", "values": {"formation_energy_eV_per_atom": -2.382, "energy_above_hull_meV_per_atom": 44, "cohesive_energy_eV_per_atom": 4.88, "band_gap_eV": 0.0, "states_at_fermi_level_per_eV_per_atom": 0.4, "unenhanced_sommerfeld_coefficient_mJ_per_K2_per_mol_of_atoms": 0.93, "density_g_per_cm3": 5.5, "volume_Å3_per_atom": 25.76, "magnetic_order": "none", "dimensions_of_bonding": 2, "is_polar": false, "nearest_neighbours_Å": {"Ba–O": 2.62}, "neighbours": {"Ba1": "3 O at 2.62 Å [BaO₃, with angles of 97°]", "Ba2": "6 O (3 at 2.74 and 3 at 2.87 Å) [BaO₆ octahedron]", "O1": "6 Ba at 2.74 Å", "O2": "6 Ba (3 at 2.62 and 3 at 2.87 Å)"}, "shortest_distances_of_other_pairs_Å": {"Ba–Ba": 3.82}, "lowest_mixture_of_other_formulas": [{"formula": "BaO", "space_group": "Fm-3m", "share_of_atoms": 0.857, "formation_energy_eV_per_atom": -2.831, "structure_is_from": "the Materials Project"}, {"formula": "Ba", "share_of_atoms": 0.143}], "energy_above_that_mixture_meV_per_atom": 44}, "structure": {"cell": {"a": 3.923, "c": 40.604}, "sites": [["Ba", "6c", 0, 0, 0.1139], ["Ba", "6c", 0, 0, 0.3712], ["O", "3a", 0, 0, 0], ["O", "6c", 0, 0, 0.252]], "relaxed_in": "r²SCAN+rVV10", "before_relaxation": {"source": "a calculated one from the Alexandria database", "space_group": "R-3m", "cell": {"a": 4, "c": 41.03}, "sites": [["Ba", "6c", 0, 0, 0.1149], ["Ba", "6c", 0, 0, 0.3714], ["O", "3a", 0, 0, 0], ["O", "6c", 0, 0, 0.2513]]}}, "notes_on_the_results": {"notes": ["In a separate calculation of its elastic constants at 0 K, a strain lowered the structure's energy, so it came out mechanically unstable. These values are for it undistorted.", "Through its 3 O, Ba1 shares edges with 3 Ba, and corners with 9 Ba (Ba–O–Ba 97 to 172°). Through its 6 O, Ba2 shares edges with 12 Ba, and corners with 6 Ba (Ba–O–Ba 172 to 180°).", "The strongest bonds, judged by their lengths, form layers, and the shortest contact between those is Ba–Ba at 4.84 Å.", "The relaxed crystal is itself among the listed phases, one from Alexandria.", "The relaxation ended with a net 0.20 μB in its cell of 7 atoms, which counts as only a trace, so the final run had no spin."]}, "run_times": {"relaxation_and_ground_state": ["The learned potential PET-MAD, first guess at the structure, which DFT may not use (7 atoms): 9 s on 4 vCPUs (AMD EPYC).", "r²SCAN+rVV10 single point, 3 runs (7 atoms): from 8 s (196 k-points, light settings) to 12 s (196 k-points, spin-polarised, light settings) on 4 vCPUs (AMD EPYC), summing to 29 s.", "r²SCAN+rVV10 relaxation, 3 runs (7 atoms): from 7 s (675 k-points, 4 steps) to 17 s (256 k-points, spin-polarised, 4 steps) on 16 vCPUs (AMD EPYC), summing to 40 s.", "r²SCAN+rVV10 single point with band energies (7 atoms, 256 k-points, bands at 140 k-points): 8 s on 16 vCPUs (AMD EPYC).", "Together these used 15 vCPU-minutes."]}}